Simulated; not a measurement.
{"formula": "HgCdTeSe", "space_group": "R3m", "property": "Seebeck coefficient against doping and temperature", "of": {"carriers": "holes"}, "method": {"name": "Boltzmann equation at a constant relaxation time, on HSE06's bands with spin–orbit coupling, as our own script fitted them to its levels and r²SCAN's", "program": "The DFT code and BoltzTraP2 26.3.1", "known_error": "In our tests on five undoped semimetals at 300 K, it had the wrong sign in two, and missed the measured coefficients by 8 to 79 μV/K, while it gave another, Fe₂VAl, a false gap of about 1 eV. In later tests with the DFT code on ScAs and WSi₂, whose bands overlap by over 1 eV, it had the right signs, and missed their small coefficients by up to 7 μV/K. In our tests on 16 doped crystals with gaps under 1 eV in r²SCAN, it missed 66 measured coefficients by 20 μV/K in the median, and nine in ten by under 70."}, "notes": ["BoltzTraP2 interpolated the bands from 135 k-points that symmetry leaves distinct, and misses further points near the edges by about 7 meV.", "The undoped values hang on the gap, and the coefficient above all on the assumption that electrons and holes have the same relaxation time. At 300 K they hold only for a perfect crystal, since a real one's defects can outnumber so few carriers.", "Each mass is that of one parabolic band with as many holes and the same conductivity or Seebeck coefficient. Those are of the holes alone, and count the undoped crystal's own among them.", "The values without an axis are for grains of all orientations side by side.", "While one sign of carrier conducts, the coefficient depends on how the relaxation time changes with energy, and not on its length. The second set of values has scattering in proportion to the density of states, which in doped crystals missed measurements by more, nearly always falling short, and sometimes had the wrong sign.", "Doping only moves the Fermi level in the static crystal's bands, which is crude at 10²¹ per cm³. Phonon drag and polarons are left out, and whether the crystal can be so doped or so heated isn't calculated."], "caution": "Some of these results are doubtful; see the notes after them.", "values": {"net_doping_per_cm3": [1e+18, 1e+19, 1e+20, 1e+21], "seebeck_coefficient_microvolt_per_K": {"300 K": [286, 151, 66, null], "600 K": [4, 229, 120, null], "900 K": [-53, 132, 164, 63]}, "seebeck_coefficient_with_scattering_by_density_of_states_microvolt_per_K": {"300 K": [0, 54, 11, null], "600 K": [-133, -89, 24, null], "900 K": [-94, -128, -16, 15]}, "seebeck_coefficient_by_axis_microvolt_per_K": {"a": {"300 K": [290, 151, 67, null], "600 K": [44, 236, 120, null], "900 K": [-16, 166, 164, 60]}, "c": {"300 K": [219, 153, 31, null], "600 K": [-190, 102, 111, null], "900 K": [-182, -127, 169, 101]}}, "conductivity_over_relaxation_time_1e18_per_ohm_m_s": {"300 K": [0.18, 1.3, 7.2, null], "600 K": [0.44, 0.99, 6.5, null], "900 K": [1.2, 1.2, 5.8, 33]}, "conductivity_over_relaxation_time_by_axis_1e18_per_ohm_m_s": {"a": {"300 K": [0.25, 1.9, 10, null], "600 K": [0.54, 1.4, 9.4, null], "900 K": [1.4, 1.6, 8.4, 46]}, "c": {"300 K": [0.026, 0.2, 0.78, null], "600 K": [0.22, 0.16, 0.73, null], "900 K": [0.77, 0.41, 0.75, 8.0]}}, "undoped_seebeck_coefficient_microvolt_per_K": {"300 K": -102, "600 K": -79, "900 K": -72}, "undoped_seebeck_coefficient_with_scattering_by_density_of_states_microvolt_per_K": {"300 K": -192, "600 K": -113, "900 K": -88}, "undoped_seebeck_coefficient_by_axis_microvolt_per_K": {"a": {"300 K": -72, "600 K": -48, "900 K": -40}, "c": {"300 K": -243, "600 K": -195, "900 K": -181}}, "undoped_conductivity_over_relaxation_time_1e18_per_ohm_m_s": {"300 K": 0.072, "600 K": 0.5, "900 K": 1.2}, "undoped_conductivity_over_relaxation_time_by_axis_1e18_per_ohm_m_s": {"a": {"300 K": 0.088, "600 K": 0.59, "900 K": 1.4}, "c": {"300 K": 0.039, "600 K": 0.32, "900 K": 0.86}}, "undoped_carriers_of_each_sign_per_cm3": {"300 K": 8.8e+16, "600 K": 9.7e+17, "900 K": 3.2e+18}, "fermi_level_below_the_valence_band_top_eV": {"300 K": [-0.02, 0.05, 0.18, null], "600 K": [-0.11, -0.01, 0.15, null], "900 K": [-0.17, -0.09, 0.11, 0.49]}, "conductivity_mass_in_electron_masses": {"300 K": [0.17, 0.21, 0.39, null], "600 K": [0.28, 0.3, 0.43, null], "900 K": [0.39, 0.4, 0.49, 0.84]}, "seebeck_mass_in_electron_masses": {"300 K": [0.24, 0.29, 0.48, null], "600 K": [0.36, 0.38, 0.49, null], "900 K": [0.44, 0.45, 0.52, 0.72]}, "highest_power_factor_over_relaxation_time_1e10_W_per_m_K2_s": {"300 K": 3.2, "600 K": 9.5, "900 K": 16}, "doping_at_that_power_factor_per_cm3": {"300 K": 7e+19, "600 K": 9e+19, "900 K": 2e+20}, "seebeck_coefficient_at_that_power_factor_microvolt_per_K": {"300 K": 75, "600 K": 126, "900 K": 133}, "with_a_coefficient_of_at_least_100_microvolt_per_K": {"highest_power_factor_over_relaxation_time_1e10_W_per_m_K2_s": {"300 K": 3.1}, "doping_at_that_power_factor_per_cm3": {"300 K": 3e+19}, "seebeck_coefficient_at_that_power_factor_microvolt_per_K": {"300 K": 102}}, "gap_of_these_bands_eV": 0.1}, "structure": {"cell": {"a": 4.474, "c": 21.856}, "sites": [["Hg", "3a", 0, 0, 0], ["Cd", "3a", 0, 0, 0.4892], ["Te", "3a", 0, 0, 0.6189], ["Se", "3a", 0, 0, 0.122]], "relaxed_in": "r²SCAN+rVV10", "starting_structure": "a calculated one from the Alexandria database"}, "ground_state": {"method": "r²SCAN+rVV10", "program": "dft", "energy_above_hull_meV_per_atom": 41, "magnetic_order": "none"}, "notes_on_the_results": {"notes": ["The bands are r²SCAN's, corrected by a fit to HSE06's own levels at 80 k-points. Near the edges the fit misses a point that is left out of it by about 19 meV, on average.", "The bands have a gap of 0.10 eV, against next to no gap or overlap in r²SCAN with spin–orbit coupling. A narrow gap or an overlap can change much with the method, and these results with it.", "Within 0.3 eV of their top, the valence bands have maxima at Γ (one valley).", "If the real crystal has a gap, even HSE06 may leave it too narrow or closed, since the structure was relaxed without one, which can move the bonds that set it.", "The undoped crystal's own electrons and holes change the coefficient by 10 μV/K or more up to 10¹⁸ per cm³ at 300 K, up to 10¹⁹ at 600 K and up to 10¹⁹ at 900 K, and the second set's often at heavier doping and lower temperature too. Those values, of which some even have their sign reversed, hang on the gap, and on giving electrons and holes the same relaxation time.", "A null Seebeck coefficient at one doping is where the Fermi level would lie over 0.5 eV beyond the gap, which wasn't calculated.", "The highest power factor is sought among the dopings of 10¹⁷ to 10²¹ per cm³ that give the coefficient the carriers' own sign, and leave the Fermi level within 0.5 eV of the gap. At 300 K its coefficient is under 100 μV/K in size, so the carriers' own conduction of heat would leave a poor thermoelectric.", "The remaining notes are on the crystal's structure and ground state.", "The ground state's bands, in r²SCAN+rVV10, touch or overlap only slightly, and that functional can close a real gap."]}, "run_times": {"this_property": ["r²SCAN single point, 2 runs (4 atoms): 7 s (108 k-points) and 29 s (1,728 k-points) on 4 vCPUs (AMD EPYC).", "r²SCAN single point with band energies, 2 runs (4 atoms, 392 k-points): 11 s (bands at 3 k-points) and 26 s (bands at 180 k-points) on 4 vCPUs (AMD EPYC).", "r²SCAN single point with band energies (4 atoms, 392 k-points, bands at 663 k-points): 16 s on 16 vCPUs (AMD EPYC).", "r²SCAN+SOC single point with band energies, 5 runs (4 atoms, 500 k-points): from 17 s (bands at 8 k-points) to 29 s (bands at 63 k-points) on 16 vCPUs (AMD EPYC), summing to 1.8 min.", "Gaussian-process model of a hybrid's correction to the bands, 5 runs: 1 s each on 4 vCPUs (AMD EPYC), summing to 5 s.", "HSE06+SOC single point with band energies, 4 runs (4 atoms, 49 k-points, light settings): from 82 s (bands at 17 k-points) to 96 s (bands at 21 k-points) on 16 vCPUs (AMD EPYC), summing to 5.9 min.", "BoltzTraP2, band interpolation and Boltzmann transport (4 atoms, 8 bands, 135 irreducible k-points): 10 s on 4 vCPUs (AMD EPYC).", "BoltzTraP2, band interpolation and search for valleys (4 atoms, 8 bands, 135 irreducible k-points): 9 s on 4 vCPUs (AMD EPYC).", "Together these used 2.2 vCPU-hours."]}}